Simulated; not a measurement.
{"material": "amorphous SiO₂/largely crystalline HfO₂ with an oxide layer of 75% Sc and 25% Mg", "family": "dipole layers between amorphous silica and largely crystalline hafnia", "design": {"dopant": "Mg", "codopant": "Sc", "share": 75}, "added_cations_1e14_per_cm2": {"Mg": 1.81, "Sc": 5.44}, "method": "Learned potentials made this structure. NEP89 quenched the two films, and PET-MAD relaxed them, and then, with every mass set to 25 u, melted the middle of the stack at 5000 K, held it at 3200 K for 4.5 ps, cooled it to 1400 K in 9 ps and then to 100 K, and relaxed it. r²SCAN at 500 eV (PAW, Γ point, dipole correction) then relaxed it for up to 12 steps, towards 0.12 eV/Å. Atoms tagged 0 stayed where the potentials put them, and those tagged 2 moved as one body. The undoped stacks' and crystalline oxides' values were calculated beforehand in the DFT code, with the same PAW files. A threshold shift is the vacuum step of a blank, which is the same stack with a layer of HfO₂, less this stack's.", "check_against_measurements": "This method missed its check: for six elements, differences between mean shifts were 0.32 V off, where 0.25 was allowed and predicting no change gives 0.44. That supports a large change's direction, and not its size. The other quantities are unchecked. Measured with Sc alone, in other stacks: −0.05 V for a whole film of its oxide, with fixed charge taken out (Adachi et al., ECS Transactions 11(4), 157, 2007).", "limits": "There is no silicon channel, gate metal or fixed charge, and the layer was put at the interface by hand. The potentials have no explicit long-range electrostatics. PET-MAD's energies favour large dipoles more than r²SCAN's do, so it probably exaggerates differences between layers. The slab's free faces can set its gap. The melt's height is fixed by an assumed volume for each oxide, which the added thickness mostly repeats.", "note": "This is one small glass. Its step scatters from glass to glass by 0.6 to 1.2 V, depending on the layer, so only the mean of many is a prediction. A state's shares are as the DFT code divides it among the atoms, and another division would give other shares.", "zero_of_the_shifts": "The blank only adds HfO₂ to HfO₂, which should shift nothing, yet its vacuum step lies 0.26 ± 0.05 V from that of the stack with no layer, for an unknown cause. So the zero of these shifts is unsure by about that much, and those from the blank were mostly more negative than the measured ones. This layer's mean shift is negative from the blank and positive from the stack with no layer, so the calculation doesn't show which way it moves a threshold.", "threshold_shift_of_all_cells_V": {"mean": -0.183, "standard_error": 0.07, "cells": 128, "mean_from_the_stack_with_no_layer": 0.082}, "r2SCAN": {"vacuum_step_hafnia_less_silica_eV": -0.238, "slab_gap_eV": 3.343, "highest_filled_state_shares": {"Si": 0.0, "O": 0.95, "Hf": 0.05, "Sc": 0.0, "Mg": 0.0}, "lowest_empty_state_shares": {"Si": 0.15, "O": 0.32, "Hf": 0.0, "Sc": 0.51, "Mg": 0.01}, "threshold_shift_V": -1.737, "largest_force_left_eV_per_angstrom": 0.098, "dopants": {"Mg": {"effective_coordination_number": 4.66, "oxygen_bond_angstrom": 2.042, "share_of_its_oxygens_on_Si": 0.6, "share_of_its_oxygens_on_Hf": 0.4}, "Sc": {"effective_coordination_number": 5.5, "oxygen_bond_angstrom": 2.131, "share_of_its_oxygens_on_Si": 0.5, "share_of_its_oxygens_on_Hf": 0.61}}, "Si_O_Si_bridges": 41, "oxygens_on_one_Si": 14, "O_O_bonds": 0}, "structure_from_the_learned_potentials": {"cell_angstrom": [10.5, 10.5, 29.0], "elements": "Si Si O O O Si O Si Si O O Si O O Si O O O O O O Si O O Si Si Si Si O O O Si O O O O Si O Si O O O O O Si O O O Si O O Si O Si O O Si O O O Si O Si O O O O O Si O Si O O O O Hf O Hf O Hf O O Hf O Hf Hf O O Hf O O O Hf O Hf O Hf O O O Hf O Hf O Hf Hf O Hf O O O O O O O O O O O O Hf O O O O Hf Hf O O Hf O O O Hf Hf Hf O Hf O O Hf O O O Sc O O Sc Sc O O O O Sc Sc O Mg O O O Mg O Sc", "tags": "0110110001000111101101101011110110011101111111001001001110100000110001002121111122221222211212122111112211122121112121212212121212222122211122111111111111111111111", "positions_angstrom": [[5.265, 9.789, 6.43], [7.784, 5.551, 9.526], [0.739, 3.955, 11.608], [4.364, 3.748, 6.835], [8.595, 4.455, 10.507], [1.576, 4.453, 12.976], [2.082, 4.79, 7.486], [4.171, 7.804, 8.444], [0.012, 1.104, 7.157], [3.823, 6.725, 14.782], [4.382, 6.175, 8.163], [0.307, 8.926, 6.166], [2.952, 1.602, 7.64], [9.345, 8.362, 12.354], [9.112, 7.326, 11.146], [6.731, 9.65, 10.114], [6.632, 0.249, 12.275], [5.263, 8.869, 7.808], [9.107, 0.154, 11.001], [7.618, 6.704, 10.769], [6.665, 4.502, 8.956], [4.183, 6.11, 13.264], [1.807, 2.924, 9.37], [0.81, 10.486, 6.269], [10.164, 9.711, 11.803], [8.231, 9.89, 6.402], [2.981, 6.333, 16.201], [8.427, 3.255, 14.82], [2.213, 3.201, 13.796], [10.464, 0.048, 13.131], [0.596, 0.721, 8.655], [7.496, 0.377, 10.843], [0.335, 0.463, 15.558], [3.448, 6.298, 5.794], [4.139, 8.991, 5.504], [9.526, 8.505, 16.212], [2.746, 9.557, 10.86], [7.415, 1.853, 10.127], [2.056, 1.378, 8.973], [5.277, 4.91, 13.403], [10.283, 6.227, 11.086], [8.646, 4.849, 15.113], [3.787, 8.395, 9.99], [7.26, 3.088, 13.621], [10.213, 4.677, 10.596], [3.695, 9.684, 12.157], [1.498, 8.148, 5.374], [10.365, 4.466, 8.962], [9.711, 0.605, 14.448], [6.758, 9.815, 5.744], [2.825, 8.132, 7.585], [6.377, 3.06, 9.781], [8.307, 6.558, 8.255], [2.994, 7.885, 5.977], [1.162, 9.311, 11.178], [2.841, 0.432, 10.007], [5.835, 3.493, 12.831], [8.932, 0.849, 6.794], [9.455, 8.314, 9.914], [9.318, 9.075, 5.476], [3.603, 5.219, 7.055], [0.397, 2.699, 7.047], [4.455, 2.186, 7.442], [5.073, 0.924, 6.605], [5.872, 3.587, 11.234], [5.342, 1.909, 15.83], [5.297, 2.321, 8.841], [10.45, 8.149, 7.584], [1.056, 3.74, 8.155], [4.83, 7.424, 12.616], [9.045, 8.014, 8.413], [8.076, 9.159, 7.835], [2.025, 5.664, 23.566], [5.517, 9.841, 15.09], [9.02, 5.663, 23.562], [9.285, 8.551, 18.322], [0.561, 7.627, 18.587], [4.062, 5.525, 19.333], [0.172, 10.098, 17.956], [7.104, 0.354, 19.332], [9.014, 2.854, 23.622], [2.019, 0.413, 23.572], [0.272, 1.705, 23.2], [0.275, 0.451, 21.616], [9.076, 3.443, 18.001], [9.027, 9.542, 22.102], [9.025, 0.414, 23.574], [0.271, 3.178, 21.814], [3.772, 6.953, 23.198], [5.472, 4.498, 16.006], [3.763, 6.554, 17.563], [5.522, 8.103, 23.625], [7.19, 5.955, 19.493], [5.518, 0.413, 23.558], [7.583, 8.84, 15.869], [7.28, 0.446, 21.616], [2.023, 4.291, 22.095], [9.002, 4.512, 19.942], [0.361, 3.384, 16.573], [0.089, 2.485, 18.922], [4.054, 0.333, 16.351], [5.526, 9.771, 20.036], [9.018, 4.288, 22.096], [7.258, 5.7, 21.616], [0.068, 5.982, 19.504], [3.736, 0.062, 19.452], [7.559, 2.19, 18.798], [5.515, 4.293, 22.099], [2.025, 2.855, 23.623], [8.831, 7.163, 19.777], [2.022, 8.105, 23.624], [1.967, 9.743, 20.079], [2.801, 9.768, 15.186], [2.397, 1.626, 19.166], [7.277, 8.424, 21.813], [3.14, 9.733, 17.73], [5.518, 5.661, 23.577], [9.01, 10.019, 19.9], [3.76, 0.444, 21.611], [7.273, 4.666, 17.874], [5.523, 9.535, 22.095], [5.515, 2.853, 23.623], [5.494, 6.895, 19.514], [3.774, 8.42, 21.805], [7.542, 9.81, 17.689], [3.767, 1.704, 23.192], [2.011, 3.226, 17.99], [3.77, 3.168, 21.797], [5.647, 4.408, 19.99], [7.272, 6.953, 23.2], [0.275, 8.424, 21.803], [0.277, 5.701, 21.611], [7.265, 3.173, 21.804], [0.531, 0.618, 19.548], [0.275, 6.957, 23.194], [2.024, 9.541, 22.097], [3.777, 5.697, 21.614], [7.018, 5.748, 16.058], [1.926, 4.815, 19.542], [0.544, 5.243, 13.897], [7.268, 1.707, 23.194], [9.028, 8.103, 23.626], [1.577, 7.145, 16.039], [4.877, 2.343, 13.391], [5.875, 3.019, 17.645], [2.788, 2.015, 16.319], [7.536, 7.224, 17.4], [3.977, 3.335, 15.152], [5.518, 8.986, 11.473], [2.483, 4.771, 16.091], [8.193, 0.058, 14.69], [5.139, 1.047, 18.248], [6.872, 7.31, 14.855], [6.309, 0.993, 14.216], [0.342, 5.385, 15.828], [9.941, 5.334, 17.714], [4.011, 8.769, 14.07], [2.859, 5.462, 12.58], [3.969, 3.783, 18.167], [9.625, 2.285, 14.221], [1.144, 2.232, 15.17], [8.005, 2.658, 16.255], [1.227, 9.202, 16.448]]}, "structure_after_r2SCAN": {"cell_angstrom": [10.5, 10.5, 29.0], "elements": "Si Si O O O Si O Si Si O O Si O O Si O O O O O O Si O O Si Si Si Si O O O Si O O O O Si O Si O O O O O Si O O O Si O O Si O Si O O Si O O O Si O Si O O O O O Si O Si O O O O Hf O Hf O Hf O O Hf O Hf Hf O O Hf O O O Hf O Hf O Hf O O O Hf O Hf O Hf Hf O Hf O O O O O O O O O O O O Hf O O O O Hf Hf O O Hf O O O Hf Hf Hf O Hf O O Hf O O O Sc O O Sc Sc O O O O Sc Sc O Mg O O O Mg O Sc", "tags": "0110110001000111101101101011110110011101111111001001001110100000110001002121111122221222211212122111112211122121112121212212121212222122211122111111111111111111111", "positions_angstrom": [[5.265, 9.789, 6.43], [7.779, 5.552, 9.526], [0.718, 3.944, 11.581], [4.364, 3.748, 6.835], [8.582, 4.45, 10.502], [1.516, 4.473, 12.955], [2.082, 4.79, 7.486], [4.171, 7.804, 8.444], [0.012, 1.104, 7.157], [3.721, 6.75, 14.746], [4.382, 6.175, 8.163], [0.307, 8.926, 6.166], [2.952, 1.602, 7.64], [9.329, 8.365, 12.344], [9.102, 7.333, 11.136], [6.704, 9.672, 10.128], [6.605, 0.286, 12.281], [5.263, 8.869, 7.808], [9.082, 0.16, 10.994], [7.612, 6.704, 10.758], [6.665, 4.502, 8.956], [4.099, 6.141, 13.234], [1.817, 2.924, 9.361], [0.81, 10.486, 6.269], [10.14, 9.727, 11.807], [8.231, 9.89, 6.402], [2.852, 6.356, 16.15], [8.354, 3.29, 14.755], [2.162, 3.229, 13.768], [10.413, 0.06, 13.138], [0.596, 0.721, 8.655], [7.472, 0.4, 10.859], [0.228, 0.514, 15.557], [3.448, 6.298, 5.794], [4.139, 8.991, 5.504], [9.398, 8.518, 16.158], [2.726, 9.562, 10.854], [7.402, 1.873, 10.138], [2.056, 1.378, 8.973], [5.187, 4.939, 13.351], [10.272, 6.235, 11.047], [8.555, 4.88, 15.064], [3.758, 8.398, 9.976], [7.188, 3.137, 13.566], [10.196, 4.678, 10.589], [3.666, 9.721, 12.147], [1.498, 8.148, 5.374], [10.365, 4.466, 8.962], [9.619, 0.633, 14.432], [6.758, 9.815, 5.744], [2.825, 8.132, 7.585], [6.362, 3.072, 9.786], [8.307, 6.558, 8.255], [2.994, 7.885, 5.977], [1.14, 9.33, 11.176], [2.839, 0.426, 9.992], [5.753, 3.52, 12.806], [8.932, 0.849, 6.794], [9.441, 8.326, 9.91], [9.318, 9.075, 5.476], [3.603, 5.219, 7.055], [0.397, 2.699, 7.047], [4.455, 2.186, 7.442], [5.073, 0.924, 6.605], [5.802, 3.602, 11.208], [5.226, 1.929, 15.82], [5.297, 2.321, 8.841], [10.45, 8.149, 7.584], [1.056, 3.74, 8.155], [4.76, 7.449, 12.587], [9.045, 8.014, 8.413], [8.076, 9.159, 7.835], [1.843, 5.664, 23.514], [5.418, 9.869, 15.056], [8.839, 5.664, 23.511], [9.13, 8.563, 18.283], [0.404, 7.623, 18.514], [3.896, 5.541, 19.287], [0.014, 10.103, 17.919], [6.933, 0.356, 19.28], [8.832, 2.854, 23.57], [1.838, 0.413, 23.52], [0.09, 1.705, 23.148], [0.094, 0.452, 21.565], [8.924, 3.444, 17.945], [8.845, 9.542, 22.051], [8.844, 0.415, 23.522], [0.089, 3.178, 21.762], [3.591, 6.953, 23.147], [5.355, 4.528, 15.949], [3.606, 6.577, 17.525], [5.34, 8.103, 23.574], [7.032, 5.954, 19.455], [5.336, 0.413, 23.507], [7.457, 8.848, 15.823], [7.098, 0.446, 21.564], [1.842, 4.291, 22.043], [8.835, 4.515, 19.881], [0.244, 3.417, 16.508], [-0.077, 2.487, 18.861], [3.917, 0.36, 16.32], [5.355, 9.771, 19.98], [8.836, 4.289, 22.045], [7.077, 5.7, 21.565], [-0.102, 5.991, 19.452], [3.564, 0.071, 19.413], [7.405, 2.189, 18.729], [5.334, 4.293, 22.047], [1.843, 2.855, 23.571], [8.675, 7.168, 19.73], [1.841, 8.105, 23.573], [1.795, 9.751, 20.027], [2.683, 9.792, 15.148], [2.227, 1.632, 19.121], [7.095, 8.424, 21.762], [2.983, 9.754, 17.679], [5.336, 5.661, 23.525], [8.836, 10.023, 19.848], [3.579, 0.444, 21.559], [7.129, 4.673, 17.822], [5.342, 9.535, 22.044], [5.333, 2.854, 23.571], [5.341, 6.891, 19.47], [3.592, 8.42, 21.754], [7.38, 9.82, 17.637], [3.586, 1.704, 23.141], [1.854, 3.228, 17.958], [3.588, 3.168, 21.746], [5.483, 4.401, 19.915], [7.09, 6.953, 23.149], [0.094, 8.424, 21.752], [0.095, 5.701, 21.56], [7.083, 3.174, 21.752], [0.362, 0.626, 19.508], [0.094, 6.957, 23.143], [1.842, 9.541, 22.045], [3.595, 5.697, 21.563], [6.914, 5.759, 16.014], [1.754, 4.82, 19.471], [0.445, 5.244, 13.842], [7.086, 1.707, 23.143], [8.846, 8.103, 23.574], [1.454, 7.169, 15.968], [4.811, 2.366, 13.377], [5.707, 3.051, 17.663], [2.667, 2.035, 16.284], [7.398, 7.242, 17.345], [3.874, 3.365, 15.139], [5.51, 9.043, 11.525], [2.358, 4.801, 16.027], [8.106, 0.077, 14.656], [4.974, 1.08, 18.228], [6.768, 7.313, 14.8], [6.23, 1.047, 14.248], [0.212, 5.417, 15.785], [9.785, 5.341, 17.657], [3.914, 8.796, 14.062], [2.771, 5.507, 12.544], [3.81, 3.803, 18.108], [9.541, 2.307, 14.153], [1.049, 2.267, 15.12], [7.904, 2.671, 16.167], [1.099, 9.215, 16.431]]}, "run_times": ["melt and quench of 2 cells with the learned potential PET-MAD, 64 runs (163 atoms): 2,967 to 6,470 s each on 4 vCPUs (AMD EPYC, Intel Xeon).", "r²SCAN relaxation, 128 runs (163 atoms): 99 to 826 s each on 16 vCPUs (AMD EPYC, Intel Xeon).", "HSE06 single point, 4 runs (163 atoms): 669 to 952 s each on 16 vCPUs (Intel Xeon)."]}